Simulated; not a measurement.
{"formula": "U2Ti", "space_group": "P6/mmm", "property": "orbital make-up of the electronic states", "method": {"name": "r²SCAN, with Löwdin's projections of the states", "program": "our DFT code", "known_error": "In our tests on 61 crystals, our DFT code and VASP agreed within 0.05 eV on a centre and 1 point on a share nine times in ten, but another choice of orbitals often changes a share by 10 to 60% of itself, and typically moves a centre by 0.1 eV, or by 0.3 for an early metal's d and 0.7 for a metal's p."}, "notes": ["Our DFT code projects the states on free atoms' orbitals, made orthogonal by Löwdin's method, and our own script averages over energy, so counts and shares are approximate.", "A shell's centre is the mean energy of the middle 80% of its filled states, over all its element's atoms, and its marks are the means around their 10% and 90% points. Its count includes its share of the bonds, so a formally empty shell has one too.", "Energies are from the Fermi level, and states are counted down to −12 eV, or −17 for U 6d and Ti 3d. A shell may have gaps between its marks, so its centre is a mean and needn't be a level. Weight in a distant band can pull a mark far out, and the centre too.", "In reality the 5f states of U are much changed by spin–orbit coupling and by correlation, which are left out, so their figures are only a rough guide.", "Densities of states are of both spins, and are converged to about 5%, except beside narrow peaks and in dips. Those at the Fermi level are averaged over about 0.1 eV, so beside a steep edge they take in its tail.", "The rest of the states lies in shells that aren't named, such as most elements' outer s, or in no orbital, as between the atoms. Most metals' empty p shells aren't projected on, so their neighbours' counts and shares take in part of that weight.", "The d shell of U is wide enough to take in part of the neighbours' states, so its weight in the filled states and at the Fermi level can be too high.", "The remaining notes are on the crystal's structure and ground state.", "DFT can miss strong correlation in the 5f bands of uranium, so the real states at the Fermi level may be quite different."], "caution": "The crystal's structure or ground state is in some doubt; see the notes after the results.", "structure": {"cell": {"a": 4.749, "c": 2.784}, "sites": [["U", "2c", "1/3", "2/3", 0], ["Ti", "1b", 0, 0, 0.5]], "relaxed_in": "r²SCAN", "starting_structure": "a measured one from the Crystallography Open Database"}, "values": {"filled_shells": {"U 6d": {"electrons_per_atom": 2.9, "centre_eV": -2.18, "lower_mark_eV": -4.1, "upper_mark_eV": -0.7}, "U 5f": {"electrons_per_atom": 3.1, "centre_eV": -0.99, "lower_mark_eV": -2.3, "upper_mark_eV": -0.2}, "Ti 3d": {"electrons_per_atom": 2.6, "centre_eV": -1.28, "lower_mark_eV": -2.6, "upper_mark_eV": -0.4}}, "states_at_the_fermi_level_per_eV_per_atom": 1.39, "mean_states_per_eV_per_atom_in_ranges_from_the_fermi_level": {"−1.5 to 0 eV": 1.92, "−0.3 to 0 eV": 1.34, "0 to 0.3 eV": 1.31, "0 to 1.5 eV": 2.36}, "shares_at_the_fermi_level_percent": {"U 5f": 71, "Ti 3d": 14, "U 6d": 9, "the rest": 5}, "states_at_the_fermi_level_per_eV_per_atom_of_its_element": {"U 6d": 0.2, "U 5f": 1.49, "Ti 3d": 0.59}}, "ground_state": {"method": "r²SCAN", "program": "our DFT code", "energy_above_hull_meV_per_atom": 0, "magnetic_order": "none"}, "notes_on_the_results": {"notes": ["Within 1.5 eV of the Fermi level the density of states, per eV and atom and averaged over about 0.1 eV, is highest (3.57) at +1.45 eV. Within 1.5 eV of the Fermi level it is lowest (1.10) at −0.30 eV.", "The remaining notes are on the crystal's structure and ground state.", "Its volume ends 5% smaller than in the measured structure from which it began, which is beyond the usual error."]}, "run_times": {"this_property": ["Our DFT code, r²SCAN single point with density of states (3 atoms, 1,053 k-points, 5,888-point k-mesh for the density of states): 15 s on 4 vCPUs (AMD EPYC)."]}}